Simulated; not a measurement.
{"formula": "Y3In", "space_group": "Pm-3m", "property": "magnetic ground state among collinear orders", "method": {"name": "r²SCAN", "program": "dft", "known_error": "On metals with no moment on V to Ni or in an f shell in our tests, it told rightly whether a magnet has a net moment or is an antiferromagnet in 4 of 7, gave moments to 7 of 18 that have no magnetic order, and made weak magnets' moments several times too large. Its competing phases and elements may have used any of our builds. Put on one zero, their energies agreed within 0.13 meV per atom in nine of ten, but about one magnetic run in fifty ended in another state."}, "notes": ["The moments are spins alone, and a site's is that within a sphere whose radius is about 0.4 of its atom's shortest bond.", "The polarisation is averaged over about 0.1 eV.", "r²SCAN can give a metal moments that are too large, or that the real one lacks, and can choose the wrong order."], "caution": "Some of these results are doubtful; see the notes after them.", "structure": {"cell": {"a": 4.876}, "sites": [["Y", "3c", 0, 0.5, 0.5], ["In", "1a", 0, 0, 0]], "relaxed_in": "r²SCAN", "starting_structure": "a calculated one from the Alexandria database"}, "values": {"magnetic_order": "ferromagnetic", "kind_of_order_is_decided_in_this_method": true, "net_moment_μB_per_formula_unit": 1.77, "magnetisation_T": 0.18, "site_moments_μB": {"Y": 0.41, "In": -0.09}, "spin_polarisation_at_fermi_level_percent": 56, "list_of_orders": [{"order": "parallel spins", "energy_meV_per_magnetic_atom": 0}, {"order": "spins opposed in 1/3 of the Y–Y pairs at 4.88 Å (0.5 μB on only 1/3 of the Y)", "energy_meV_per_magnetic_atom": 15.0}, {"order": "spins opposed in 1/4 of the Y–Y pairs at 3.45 Å and half at 4.88 Å (0.3 μB on Y)", "energy_meV_per_magnetic_atom": 21}, {"order": "no moments", "energy_meV_per_magnetic_atom": 38}]}, "ground_state": {"method": "r²SCAN", "program": "dft", "energy_above_hull_meV_per_atom": 30}, "notes_on_the_results": {"notes": ["By their coarse meshes of k-points, the list's energies can be several meV off.", "Another structure of this formula, one from the Materials Project in space group P6_3/mmc, lies 9 meV per atom below the crystal.", "This is the lowest state found from seven collinear starts. The list's distances and energies, per Y, are from rougher runs with fewer k-points, on the structure relaxed from parallel spins. With the two compared states relaxed and with the full k-points, the best other state (spins opposed in 1/3 of the pairs at 3.45 Å and 1/3 at 4.88 Å) lies 11.8 meV per Y higher."]}}